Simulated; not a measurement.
{"series": "A free film of Hf0.5Zr0.5O2 with faces that come from the fluorite cube's {100}, 7 layers of cations thick, at its crystal's own lattice, bare", "what_changes": "the phase and its face", "about": "These values are gathered from the members' own records, and the series may have further members that aren't given here. A pair of members is compared in the methods that have both. The methods disagree on it if two put it in opposite orders, each by more than any stated margin, and it's otherwise too close to tell if one is within that margin. Signs are counted likewise. A percentage is null where the mean size is within the margin. Agreement between methods doesn't show that they're right.", "quantities": [{"quantity": "the mean surface energy of its two faces, in J/m²", "methods_and_checks": ["Single points, in VASP unless another code is named, on r²SCAN+rVV10 structures that the learned potential PET-MAD searched, at 0 K with static nuclei. One-shot HSE06 is HSE06's energy and levels on r²SCAN+rVV10's orbitals, without self-consistency. r²SCAN+rVV10's bare surface energies, as means over Wulff shapes, against 17 measured on oxides, nearly all by calorimetry on powders: 28% off on average (our mark is 25%), and 7 are too large in size; the changes between them are 79% off (mark 50%), and 37 of 49 go the right way. This missed our marks. The measurements disagree too: monoclinic ZrO2 has 3.45 J/m² by its heat of solution (Radha et al., 2009), and 1.93 by that of adsorbing water (Drazin and Castro, 2015). r²SCAN+rVV10's shifts of the outer atoms, against 18 from diffraction on TiO2, Al2O3, MgO and ZnO: 64% off on average (our mark is 40%), and 12 are too large in size; 16 of 18 have the right sign. This missed our marks. A search with twice the effort, from another seed, found a lower form, by over 0.02 J/m², in 0 of 40 bare films that keep their phase. The largest gain was 0.00 J/m², or 0% of their mean surface energy. The records give the forms so found, but a film with no such start may have missed as much."], "members": [{"member": "antipolar orthorhombic (Pbca), (100)", "note": "Its cut leaves two unlike faces.", "r²SCAN+rVV10": 2.288, "r²SCAN": 2.004, "PBEsol": 1.901, "LDA": 2.19, "one-shot HSE06": 1.854, "HSE06": 1.849}, {"member": "monoclinic (P2₁/c), (001)", "r²SCAN+rVV10": 1.929, "r²SCAN": 1.673, "PBEsol": 1.624, "LDA": 1.914, "one-shot HSE06": 1.547, "HSE06": 1.544}, {"member": "monoclinic (P2₁/c), (010)", "r²SCAN+rVV10": 1.716, "r²SCAN": 1.495, "PBEsol": 1.423, "LDA": 1.672, "one-shot HSE06": 1.389, "HSE06": 1.388}, {"member": "monoclinic (P2₁/c), (100)", "note": "Its cut leaves two unlike faces.", "r²SCAN+rVV10": 2.287, "r²SCAN": 2.052, "PBEsol": 1.921, "LDA": 2.176, "one-shot HSE06": 1.935, "HSE06": 1.931}, {"member": "polar orthorhombic (Pca2₁), (001)", "note": "It has left its phase, as it was cut, and its middle fits the monoclinic (P2₁/c) crystal."}, {"member": "polar orthorhombic (Pca2₁), (010)", "note": "Its cut leaves two unlike faces.", "r²SCAN+rVV10": 2.241, "r²SCAN": 1.973, "PBEsol": 1.864, "LDA": 2.148, "one-shot HSE06": 1.841, "HSE06": 1.838, "PBEsol in Quantum ESPRESSO": 1.88}, {"member": "polar orthorhombic (Pca2₁), (100)", "r²SCAN+rVV10": 1.878, "r²SCAN": 1.604, "PBEsol": 1.546, "LDA": 1.827, "one-shot HSE06": 1.454, "HSE06": 1.451}, {"member": "tetragonal (P4₂/nmc), (001)", "r²SCAN+rVV10": 1.702, "r²SCAN": 1.426, "PBEsol": 1.393, "LDA": 1.7, "one-shot HSE06": 1.297, "HSE06": 1.298, "PBEsol in Quantum ESPRESSO": 1.39}, {"member": "tetragonal (P4₂/nmc), (110)", "note": "It has left its phase, as it was cut, and its middle fits the monoclinic (P2₁/c) crystal."}], "agreement": {"margin": 0.02, "all methods": {"on_each_member's_sign": {"agree": 7, "disagree": 0}, "on_each_pair's_order": {"agree": 18, "disagree": 1, "too_close_to_tell": 2}}, "r²SCAN against r²SCAN+rVV10": {"on_each_member's_sign": {"agree": 7, "disagree": 0}, "on_each_pair's_order": {"agree": 19, "disagree": 0, "too_close_to_tell": 2}, "mean_difference": -0.259, "mean_absolute_difference_as_percent_of_the_mean_size": 12.9, "mean_absolute_difference_in_changes_between_members_as_percent_of_their_mean_size": 8.9}, "PBEsol against r²SCAN+rVV10": {"on_each_member's_sign": {"agree": 7, "disagree": 0}, "on_each_pair's_order": {"agree": 19, "disagree": 0, "too_close_to_tell": 2}, "mean_difference": -0.338, "mean_absolute_difference_as_percent_of_the_mean_size": 16.9, "mean_absolute_difference_in_changes_between_members_as_percent_of_their_mean_size": 14.8}, "LDA against r²SCAN+rVV10": {"on_each_member's_sign": {"agree": 7, "disagree": 0}, "on_each_pair's_order": {"agree": 19, "disagree": 0, "too_close_to_tell": 2}, "mean_difference": -0.0591, "mean_absolute_difference_as_percent_of_the_mean_size": 2.9, "mean_absolute_difference_in_changes_between_members_as_percent_of_their_mean_size": 16.6}, "one-shot HSE06 against r²SCAN+rVV10": {"on_each_member's_sign": {"agree": 7, "disagree": 0}, "on_each_pair's_order": {"agree": 18, "disagree": 0, "too_close_to_tell": 3}, "mean_difference": -0.389, "mean_absolute_difference_as_percent_of_the_mean_size": 19.4, "mean_absolute_difference_in_changes_between_members_as_percent_of_their_mean_size": 15.0}, "HSE06 against r²SCAN+rVV10": {"on_each_member's_sign": {"agree": 7, "disagree": 0}, "on_each_pair's_order": {"agree": 18, "disagree": 0, "too_close_to_tell": 3}, "mean_difference": -0.392, "mean_absolute_difference_as_percent_of_the_mean_size": 19.5, "mean_absolute_difference_in_changes_between_members_as_percent_of_their_mean_size": 15.1}, "PBEsol in Quantum ESPRESSO against r²SCAN+rVV10": {"on_each_member's_sign": {"agree": 2, "disagree": 0}, "on_each_pair's_order": {"agree": 1, "disagree": 0}, "mean_difference": -0.337, "mean_absolute_difference_as_percent_of_the_mean_size": 17.1, "mean_absolute_difference_in_changes_between_members_as_percent_of_their_mean_size": 9.1}}}, {"quantity": "the film's energy over the compound's usual crystal, in meV per cation", "methods_and_checks": ["Single points, in VASP unless another code is named, on r²SCAN+rVV10 structures that the learned potential PET-MAD searched, at 0 K with static nuclei. One-shot HSE06 is HSE06's energy and levels on r²SCAN+rVV10's orbitals, without self-consistency. r²SCAN+rVV10's bare surface energies, as means over Wulff shapes, against 17 measured on oxides, nearly all by calorimetry on powders: 28% off on average (our mark is 25%), and 7 are too large in size; the changes between them are 79% off (mark 50%), and 37 of 49 go the right way. This missed our marks. The measurements disagree too: monoclinic ZrO2 has 3.45 J/m² by its heat of solution (Radha et al., 2009), and 1.93 by that of adsorbing water (Drazin and Castro, 2015). r²SCAN+rVV10's shifts of the outer atoms, against 18 from diffraction on TiO2, Al2O3, MgO and ZnO: 64% off on average (our mark is 40%), and 12 are too large in size; 16 of 18 have the right sign. This missed our marks. A search with twice the effort, from another seed, found a lower form, by over 0.02 J/m², in 0 of 40 bare films that keep their phase. The largest gain was 0.00 J/m², or 0% of their mean surface energy. The records give the forms so found, but a film with no such start may have missed as much."], "members": [{"member": "antipolar orthorhombic (Pbca), (100)", "note": "Its cut leaves two unlike faces.", "r²SCAN+rVV10": 562.8, "r²SCAN": 515.0, "PBEsol": 490.4, "LDA": 544.7, "one-shot HSE06": 493.3, "HSE06": 492.7}, {"member": "monoclinic (P2₁/c), (001)", "r²SCAN+rVV10": 458.1, "r²SCAN": 397.1, "PBEsol": 385.3, "LDA": 454.2, "one-shot HSE06": 367.0, "HSE06": 366.4}, {"member": "monoclinic (P2₁/c), (010)", "r²SCAN+rVV10": 406.5, "r²SCAN": 354.1, "PBEsol": 337.0, "LDA": 396.1, "one-shot HSE06": 329.0, "HSE06": 328.8}, {"member": "monoclinic (P2₁/c), (100)", "note": "Its cut leaves two unlike faces.", "r²SCAN+rVV10": 559.5, "r²SCAN": 502.0, "PBEsol": 470.0, "LDA": 532.4, "one-shot HSE06": 473.6, "HSE06": 472.5}, {"member": "polar orthorhombic (Pca2₁), (001)", "note": "It has left its phase, as it was cut, and its middle fits the monoclinic (P2₁/c) crystal.", "r²SCAN+rVV10": 460.3, "r²SCAN": 401.7, "PBEsol": 387.0, "LDA": 451.0, "one-shot HSE06": 371.9, "HSE06": 371.3}, {"member": "polar orthorhombic (Pca2₁), (010)", "note": "Its cut leaves two unlike faces.", "r²SCAN+rVV10": 569.4, "r²SCAN": 522.0, "PBEsol": 496.7, "LDA": 552.0, "one-shot HSE06": 502.1, "HSE06": 501.8}, {"member": "polar orthorhombic (Pca2₁), (100)", "r²SCAN+rVV10": 465.6, "r²SCAN": 419.4, "PBEsol": 406.8, "LDA": 458.7, "one-shot HSE06": 396.8, "HSE06": 396.5}, {"member": "tetragonal (P4₂/nmc), (001)", "r²SCAN+rVV10": 483.5, "r²SCAN": 439.7, "PBEsol": 425.0, "LDA": 473.0, "one-shot HSE06": 421.9, "HSE06": 420.9}, {"member": "tetragonal (P4₂/nmc), (110)", "note": "It has left its phase, as it was cut, and its middle fits the monoclinic (P2₁/c) crystal.", "r²SCAN+rVV10": 450.4, "r²SCAN": 392.1, "PBEsol": 377.8, "LDA": 438.4, "one-shot HSE06": 360.0, "HSE06": 359.4}], "agreement": {"margin": 3.0, "all methods": {"on_each_member's_sign": {"agree": 9, "disagree": 0}, "on_each_pair's_order": {"agree": 35, "disagree": 1}}, "r²SCAN against r²SCAN+rVV10": {"on_each_member's_sign": {"agree": 9, "disagree": 0}, "on_each_pair's_order": {"agree": 35, "disagree": 0, "too_close_to_tell": 1}, "mean_difference": -52.6, "mean_absolute_difference_as_percent_of_the_mean_size": 10.7, "mean_absolute_difference_in_changes_between_members_as_percent_of_their_mean_size": 11.3}, "PBEsol against r²SCAN+rVV10": {"on_each_member's_sign": {"agree": 9, "disagree": 0}, "on_each_pair's_order": {"agree": 35, "disagree": 0, "too_close_to_tell": 1}, "mean_difference": -71.1, "mean_absolute_difference_as_percent_of_the_mean_size": 14.5, "mean_absolute_difference_in_changes_between_members_as_percent_of_their_mean_size": 14.4}, "LDA against r²SCAN+rVV10": {"on_each_member's_sign": {"agree": 9, "disagree": 0}, "on_each_pair's_order": {"agree": 35, "disagree": 0, "too_close_to_tell": 1}, "mean_difference": -12.8, "mean_absolute_difference_as_percent_of_the_mean_size": 2.6, "mean_absolute_difference_in_changes_between_members_as_percent_of_their_mean_size": 11.9}, "one-shot HSE06 against r²SCAN+rVV10": {"on_each_member's_sign": {"agree": 9, "disagree": 0}, "on_each_pair's_order": {"agree": 35, "disagree": 0, "too_close_to_tell": 1}, "mean_difference": -77.8, "mean_absolute_difference_as_percent_of_the_mean_size": 15.9, "mean_absolute_difference_in_changes_between_members_as_percent_of_their_mean_size": 20.0}, "HSE06 against r²SCAN+rVV10": {"on_each_member's_sign": {"agree": 9, "disagree": 0}, "on_each_pair's_order": {"agree": 35, "disagree": 0, "too_close_to_tell": 1}, "mean_difference": -78.4, "mean_absolute_difference_as_percent_of_the_mean_size": 16.0, "mean_absolute_difference_in_changes_between_members_as_percent_of_their_mean_size": 20.0}}}, {"quantity": "the film's gap, in eV", "methods_and_checks": ["Single points, in VASP unless another code is named, on r²SCAN+rVV10 structures that the learned potential PET-MAD searched, at 0 K with static nuclei. One-shot HSE06 is HSE06's energy and levels on r²SCAN+rVV10's orbitals, without self-consistency. The crystals' ionisation energies in HSE06, one-shot or self-consistent, against 9 from photoemission on oxides and GaN: 7% off on average (our mark is 10%), and 3 are too large in size; the changes between them are 71% off (mark 50%), and 24 of 27 go the right way. This missed our marks. A search with twice the effort, from another seed, found a lower form, by over 0.02 J/m², in 0 of 40 bare films that keep their phase. The largest gain was 0.00 J/m², or 0% of their mean surface energy. The records give the forms so found, but a film with no such start may have missed as much. One-shot gaps are wider than self-consistent ones by 10% in TiO2, 32% in CeO2, and within 5% of them in our other compounds that had both."], "members": [{"member": "antipolar orthorhombic (Pbca), (100)", "note": "Its cut leaves two unlike faces.", "r²SCAN+rVV10": 3.93, "one-shot HSE06": 5.16, "HSE06": 5.04}, {"member": "monoclinic (P2₁/c), (001)", "r²SCAN+rVV10": 3.85, "one-shot HSE06": 5.06, "HSE06": 4.94}, {"member": "monoclinic (P2₁/c), (010)", "r²SCAN+rVV10": 4.08, "one-shot HSE06": 5.29, "HSE06": 5.2}, {"member": "monoclinic (P2₁/c), (100)", "note": "Its cut leaves two unlike faces.", "r²SCAN+rVV10": 3.96, "one-shot HSE06": 5.16, "HSE06": 5.04}, {"member": "polar orthorhombic (Pca2₁), (001)", "note": "It has left its phase, as it was cut, and its middle fits the monoclinic (P2₁/c) crystal.", "r²SCAN+rVV10": 4.06, "one-shot HSE06": 5.27, "HSE06": 5.15}, {"member": "polar orthorhombic (Pca2₁), (010)", "note": "Its cut leaves two unlike faces.", "r²SCAN+rVV10": 3.96, "one-shot HSE06": 5.19, "HSE06": 5.06}, {"member": "polar orthorhombic (Pca2₁), (100)", "r²SCAN+rVV10": 3.83, "one-shot HSE06": 5.06, "HSE06": 4.94}, {"member": "tetragonal (P4₂/nmc), (001)", "r²SCAN+rVV10": 4.06, "one-shot HSE06": 5.3, "HSE06": 5.18}, {"member": "tetragonal (P4₂/nmc), (110)", "note": "It has left its phase, as it was cut, and its middle fits the monoclinic (P2₁/c) crystal.", "r²SCAN+rVV10": 4.04, "one-shot HSE06": 5.25, "HSE06": 5.13}], "agreement": {"margin": 0.05, "all methods": {"on_each_member's_sign": {"agree": 9, "disagree": 0}, "on_each_pair's_order": {"agree": 26, "disagree": 0, "too_close_to_tell": 10}}, "one-shot HSE06 against r²SCAN+rVV10": {"on_each_member's_sign": {"agree": 9, "disagree": 0}, "on_each_pair's_order": {"agree": 26, "disagree": 0, "too_close_to_tell": 10}, "mean_difference": 1.22, "mean_absolute_difference_as_percent_of_the_mean_size": 30.7, "mean_absolute_difference_in_changes_between_members_as_percent_of_their_mean_size": 14.2}, "HSE06 against r²SCAN+rVV10": {"on_each_member's_sign": {"agree": 9, "disagree": 0}, "on_each_pair's_order": {"agree": 26, "disagree": 0, "too_close_to_tell": 10}, "mean_difference": 1.1, "mean_absolute_difference_as_percent_of_the_mean_size": 27.7, "mean_absolute_difference_in_changes_between_members_as_percent_of_their_mean_size": 15.7}}}, {"quantity": "the crystal's ionisation energy through the film's faces, as their mean, in eV", "methods_and_checks": ["Single points, in VASP unless another code is named, on r²SCAN+rVV10 structures that the learned potential PET-MAD searched, at 0 K with static nuclei. One-shot HSE06 is HSE06's energy and levels on r²SCAN+rVV10's orbitals, without self-consistency. The crystals' ionisation energies in HSE06, one-shot or self-consistent, against 9 from photoemission on oxides and GaN: 7% off on average (our mark is 10%), and 3 are too large in size; the changes between them are 71% off (mark 50%), and 24 of 27 go the right way. This missed our marks. A search with twice the effort, from another seed, found a lower form, by over 0.02 J/m², in 0 of 40 bare films that keep their phase. The largest gain was 0.00 J/m², or 0% of their mean surface energy. The records give the forms so found, but a film with no such start may have missed as much. One-shot gaps are wider than self-consistent ones by 10% in TiO2, 32% in CeO2, and within 5% of them in our other compounds that had both."], "members": [{"member": "antipolar orthorhombic (Pbca), (100)", "note": "Its cut leaves two unlike faces.", "r²SCAN+rVV10": 7.83, "one-shot HSE06": 8.58, "HSE06": 8.58}, {"member": "monoclinic (P2₁/c), (001)", "r²SCAN+rVV10": 7.67, "one-shot HSE06": 8.41, "HSE06": 8.38}, {"member": "monoclinic (P2₁/c), (010)", "r²SCAN+rVV10": 8.17, "one-shot HSE06": 8.9, "HSE06": 8.91}, {"member": "monoclinic (P2₁/c), (100)", "note": "Its cut leaves two unlike faces.", "r²SCAN+rVV10": 7.71, "one-shot HSE06": 8.45, "HSE06": 8.44}, {"member": "polar orthorhombic (Pca2₁), (001)", "note": "It has left its phase, as it was cut, and its middle fits the monoclinic (P2₁/c) crystal."}, {"member": "polar orthorhombic (Pca2₁), (010)", "note": "Its cut leaves two unlike faces.", "r²SCAN+rVV10": 7.72, "one-shot HSE06": 8.48, "HSE06": 8.47}, {"member": "polar orthorhombic (Pca2₁), (100)", "r²SCAN+rVV10": 7.9, "one-shot HSE06": 8.65, "HSE06": 8.65}, {"member": "tetragonal (P4₂/nmc), (001)", "r²SCAN+rVV10": 8.24, "one-shot HSE06": 8.96, "HSE06": 8.97}, {"member": "tetragonal (P4₂/nmc), (110)", "note": "It has left its phase, as it was cut, and its middle fits the monoclinic (P2₁/c) crystal."}], "agreement": {"margin": 0.05, "all methods": {"on_each_member's_sign": {"agree": 7, "disagree": 0}, "on_each_pair's_order": {"agree": 18, "disagree": 0, "too_close_to_tell": 3}}, "one-shot HSE06 against r²SCAN+rVV10": {"on_each_member's_sign": {"agree": 7, "disagree": 0}, "on_each_pair's_order": {"agree": 18, "disagree": 0, "too_close_to_tell": 3}, "mean_difference": 0.741, "mean_absolute_difference_as_percent_of_the_mean_size": 9.4, "mean_absolute_difference_in_changes_between_members_as_percent_of_their_mean_size": 6.0}, "HSE06 against r²SCAN+rVV10": {"on_each_member's_sign": {"agree": 7, "disagree": 0}, "on_each_pair's_order": {"agree": 18, "disagree": 0, "too_close_to_tell": 3}, "mean_difference": 0.737, "mean_absolute_difference_as_percent_of_the_mean_size": 9.3, "mean_absolute_difference_in_changes_between_members_as_percent_of_their_mean_size": 6.4}}}, {"quantity": "the mean surface stress, in N/m", "methods_and_checks": ["Single points, in VASP unless another code is named, on r²SCAN+rVV10 structures that the learned potential PET-MAD searched, at 0 K with static nuclei. One-shot HSE06 is HSE06's energy and levels on r²SCAN+rVV10's orbitals, without self-consistency. It hasn't been checked against measurements. A search with twice the effort, from another seed, found a lower form, by over 0.02 J/m², in 0 of 40 bare films that keep their phase. The largest gain was 0.00 J/m², or 0% of their mean surface energy. The records give the forms so found, but a film with no such start may have missed as much."], "members": [{"member": "antipolar orthorhombic (Pbca), (100)", "note": "Its cut leaves two unlike faces.", "r²SCAN+rVV10": 1.58}, {"member": "monoclinic (P2₁/c), (001)", "r²SCAN+rVV10": 3.69}, {"member": "monoclinic (P2₁/c), (010)", "r²SCAN+rVV10": 2.9}, {"member": "monoclinic (P2₁/c), (100)", "note": "Its cut leaves two unlike faces.", "r²SCAN+rVV10": 1.72}, {"member": "polar orthorhombic (Pca2₁), (001)", "note": "It has left its phase, as it was cut, and its middle fits the monoclinic (P2₁/c) crystal."}, {"member": "polar orthorhombic (Pca2₁), (010)", "note": "Its cut leaves two unlike faces.", "r²SCAN+rVV10": 2.13}, {"member": "polar orthorhombic (Pca2₁), (100)", "r²SCAN+rVV10": 1.06}, {"member": "tetragonal (P4₂/nmc), (001)", "r²SCAN+rVV10": 2.04}, {"member": "tetragonal (P4₂/nmc), (110)", "note": "It has left its phase, as it was cut, and its middle fits the monoclinic (P2₁/c) crystal."}]}, {"quantity": "the vacuum's level beside the polarisation's negative face, over that beside its positive one, in eV", "methods_and_checks": ["Single points, in VASP unless another code is named, on r²SCAN+rVV10 structures that the learned potential PET-MAD searched, at 0 K with static nuclei. One-shot HSE06 is HSE06's energy and levels on r²SCAN+rVV10's orbitals, without self-consistency. It hasn't been checked against measurements. A search with twice the effort, from another seed, found a lower form, by over 0.02 J/m², in 0 of 40 bare films that keep their phase. The largest gain was 0.00 J/m², or 0% of their mean surface energy. The records give the forms so found, but a film with no such start may have missed as much."], "members": [{"member": "polar orthorhombic (Pca2₁), (001)", "note": "It has left its phase, as it was cut, and its middle fits the monoclinic (P2₁/c) crystal.", "r²SCAN+rVV10": -0.07, "r²SCAN": -0.07, "PBEsol": -0.06, "LDA": -0.07}, {"member": "polar orthorhombic (Pca2₁), (100)", "r²SCAN+rVV10": 0.24, "r²SCAN": 0.24, "PBEsol": 0.22, "LDA": 0.22}], "agreement": {"margin": 0.05, "all methods": {"on_each_member's_sign": {"agree": 2, "disagree": 0}, "on_each_pair's_order": {"agree": 1, "disagree": 0}}, "r²SCAN against r²SCAN+rVV10": {"on_each_member's_sign": {"agree": 2, "disagree": 0}, "on_each_pair's_order": {"agree": 1, "disagree": 0}, "mean_difference": 0.0, "mean_absolute_difference_as_percent_of_the_mean_size": 0.0, "mean_absolute_difference_in_changes_between_members_as_percent_of_their_mean_size": 0.0}, "PBEsol against r²SCAN+rVV10": {"on_each_member's_sign": {"agree": 2, "disagree": 0}, "on_each_pair's_order": {"agree": 1, "disagree": 0}, "mean_difference": -0.005, "mean_absolute_difference_as_percent_of_the_mean_size": 9.7, "mean_absolute_difference_in_changes_between_members_as_percent_of_their_mean_size": 9.7}, "LDA against r²SCAN+rVV10": {"on_each_member's_sign": {"agree": 2, "disagree": 0}, "on_each_pair's_order": {"agree": 1, "disagree": 0}, "mean_difference": -0.01, "mean_absolute_difference_as_percent_of_the_mean_size": 6.5, "mean_absolute_difference_in_changes_between_members_as_percent_of_their_mean_size": 6.5}}}, {"quantity": "the polar shift in the film's middle, as a percentage of the crystal's", "methods_and_checks": ["Single points, in VASP unless another code is named, on r²SCAN+rVV10 structures that the learned potential PET-MAD searched, at 0 K with static nuclei. One-shot HSE06 is HSE06's energy and levels on r²SCAN+rVV10's orbitals, without self-consistency. It hasn't been checked against measurements. A search with twice the effort, from another seed, found a lower form, by over 0.02 J/m², in 0 of 40 bare films that keep their phase. The largest gain was 0.00 J/m², or 0% of their mean surface energy. The records give the forms so found, but a film with no such start may have missed as much."], "members": [{"member": "polar orthorhombic (Pca2₁), (001)", "note": "It has left its phase, as it was cut, and its middle fits the monoclinic (P2₁/c) crystal."}, {"member": "polar orthorhombic (Pca2₁), (010)", "note": "Its cut leaves two unlike faces.", "r²SCAN+rVV10": 92.0}, {"member": "polar orthorhombic (Pca2₁), (100)", "r²SCAN+rVV10": 88.0}]}]}